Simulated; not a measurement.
{"formula": "ZrWMoO8", "space_group": "P3m1", "property": "electric field gradients and quadrupole couplings", "method": {"name": "r²SCAN+rVV10", "program": "dft", "known_error": "In our tests on 74 crystals, 83 quadrupole couplings of various elements lay typically 10% from the measured ones, and within 25% four times in five, though small ones can be far off."}, "notes": ["The gradients are for atoms at rest. Vzz is the tensor's principal value of largest size. A coupling is the size of eQVzz/h, for the isotope's tabulated quadrupole moment Q (Stone, IAEA, INDC(NDS)-0833, 2021). A site's number counts its element's sites in the structure's order.", "Spin–orbit coupling is left out, which can move the gradients at and beside W. In our tests it moved some heavy elements' by next to nothing, and Bi's in Bi₂Se₃ by over half.", "We haven't compared a gradient at W with measurement, so the known error doesn't cover it.", "The remaining notes are on the crystal's structure and ground state.", "In a wide-gap oxide of Ti, V, Nb, Ta, Mo or W, the gap in r²SCAN+rVV10 is typically 0 to 15% below the measured edge of absorption, by our tests."], "caution": "The crystal's structure or ground state is in some doubt; see the notes after the results.", "values": {"sites": {"Zr": {"Vzz_1e21_V_per_m2": 2.69, "asymmetry": 0.0, "isotope": "91Zr", "quadrupole_coupling_size_MHz": 11.4, "highest_NQR_line_MHz": 3.43}, "W": {"Vzz_1e21_V_per_m2": 6.38, "asymmetry": 0.0}, "Mo": {"Vzz_1e21_V_per_m2": 2.57, "asymmetry": 0.0, "isotope": "95Mo", "quadrupole_coupling_size_MHz": 1.37, "highest_NQR_line_MHz": 0.411}, "O1": {"Vzz_1e21_V_per_m2": -0.27, "asymmetry": 0.0, "Vzz_axis": "along c (towards a neighbouring W)", "isotope": "17O", "quadrupole_coupling_size_MHz": 0.165, "highest_NQR_line_MHz": 0.05}, "O2": {"Vzz_1e21_V_per_m2": 0.25, "asymmetry": 0.0, "Vzz_axis": "along c (towards a neighbouring Mo)", "isotope": "17O", "quadrupole_coupling_size_MHz": 0.158, "highest_NQR_line_MHz": 0.047}, "O3": {"Vzz_1e21_V_per_m2": 3.24, "asymmetry": 0.38, "Vzz_axis": "towards a neighbouring W", "isotope": "17O", "quadrupole_coupling_size_MHz": 2.0, "highest_NQR_line_MHz": 0.585}, "O4": {"Vzz_1e21_V_per_m2": 3.35, "asymmetry": 0.4, "Vzz_axis": "towards a neighbouring Mo", "isotope": "17O", "quadrupole_coupling_size_MHz": 2.07, "highest_NQR_line_MHz": 0.604}}}, "structure": {"cell": {"a": 5.938, "c": 5.476}, "sites": [["Zr", "1a", 0, 0, 0], ["W", "1b", "1/3", "2/3", 0.3131], ["Mo", "1c", "2/3", "1/3", 0.689], ["O", "1b", "1/3", "2/3", 0.6272], ["O", "1c", "2/3", "1/3", 0.3783], ["O", "3d", 0.1671, 0.8329, 0.2132], ["O", "3d", 0.832, 0.168, 0.7893]], "relaxed_in": "r²SCAN+rVV10", "starting_structure": "a calculated one from the Materials Project"}, "ground_state": {"method": "r²SCAN+rVV10", "program": "dft", "energy_above_hull_meV_per_atom": 58, "magnetic_order": "none"}, "notes_on_the_results": {"notes": ["By Löwdin's projections, O1's p orbital along the axis of Vzz holds 1.55 electrons, and the two across it 1.59 each on average; O3's p orbital along the axis of Vzz holds 1.55 electrons, and the two across it 1.67 each on average; O4's p orbital along the axis of Vzz holds 1.54 electrons, and the two across it 1.66 each on average. These counts move charge from anions to cations, so they compare only between sites with like neighbours, and to about 0.03 electron. In our tests an imbalance of under 0.2 electron followed the gradient poorly.", "The remaining notes are on the crystal's structure and ground state.", "The crystal's relaxation moved far from the starting structure.", "Another structure of this formula, one from the Materials Project in space group R3, lies 19 meV per atom below the crystal."]}, "run_times": {"this_property": ["r²SCAN+rVV10 single point with electric field gradients (11 atoms, 336 k-points): 23 s on 4 vCPUs (AMD EPYC).", "r²SCAN+rVV10 single point (11 atoms, 336 k-points): 25 s on 4 vCPUs (AMD EPYC).", "Together these used 3.2 vCPU-minutes."]}}